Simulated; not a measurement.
{"formula": "Zr2Pt2AlBi", "space_group": "I-42d", "property": "second-order optical susceptibility", "method": {"name": "r²SCAN perturbation theory to third order, for the electrons at low frequency with the ions held", "program": "The DFT code, with our own scripts for the figures over directions", "known_error": "In our tests on CdTe, ZnGeP₂, GaAs and ZnO, whose gaps in r²SCAN are under 1.5 eV, the largest entries were 1.2, 1.2, 1.35 and 3.2 times those measured with infrared light (ZnO's by Zu et al., arXiv:2304.14532), and a smaller entry was far rougher."}, "notes": ["The response has local fields but no excitons, and keeps r²SCAN's own gap, which is about 1.1 eV on its k-mesh, though a mesh can miss the band edges.", "d is half of χ⁽²⁾, in Voigt's notation with x, y and z along a, b and c. Symmetry, and Kleinman's at low frequency, gives the entries that aren't listed, and all change sign in the inverted crystal.", "A powder's d is Kurtz and Perry's root mean square over orientations, which ignores phase matching. The largest d is a size, without its sign.", "A direction in square brackets is a lattice vector's.", "If spin–orbit coupling, which this response leaves out, makes the real gap narrower than r²SCAN's is without it, the electrons' response is probably larger, and if it closes or inverts the gap these values don't hold.", "The tests that give the known error had no compound of Bi.", "The remaining notes are on the crystal's structure and ground state.", "In an intermetallic compound, boride, carbide or silicide of a transition metal, the gap in r²SCAN can be too wide as well as too narrow.", "With spin–orbit coupling a gap in r²SCAN is usually too narrow, so it needn't be nearer the real one than the gap without."], "values": {"powder_d_pm_per_V": 75.6, "largest_d_with_pump_and_harmonic_polarised_alike_pm_per_V": 103, "light_polarised_for_that_d": "along [221]", "d_pm_per_V": {"d14": 89.4}, "refractive_indices_for_light_polarised": {"across c": 4.156, "along c": 4.177}, "miller_ratio_pm_per_V": 0.017}, "structure": {"cell": {"a": 6.366, "c": 12.704}, "sites": [["Zr", "8c", 0, 0, 0.2454], ["Pt", "8d", 0.2289, 0.25, 0.125], ["Al", "4a", 0, 0, 0], ["Bi", "4b", 0, 0, 0.5]], "relaxed_in": "r²SCAN", "starting_structure": "a calculated one from the Open Quantum Materials Database"}, "ground_state": {"method": "r²SCAN", "program": "dft", "energy_above_hull_meV_per_atom": 0, "magnetic_order": "none"}, "notes_on_the_results": {"notes": ["Miller's ratio is the powder's d over the cube of the mean linear susceptibility. The run bounds its own numerical error at 0.10 pm/V in an entry of d."]}, "run_times": {"this_property": ["r²SCAN DFPT Raman tensors and χ⁽²⁾ with their ground state (12 atoms, 4×4×4 k-mesh, 7×7×7 k-mesh for the density and further k-points of its own for the field's response): 7.9 min on 16 vCPUs (Intel Xeon)."]}}